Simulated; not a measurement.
{"material": "amorphous La₀.₇Al₀.₃O₁.₅ on SiGe", "family": "amorphous insulators on silicon, germanium and other cubic channels", "design": {"channel": "SiGe", "host": "La", "guest": "Al", "share": 0.3, "nitrogen": 0}, "what": "one cell of amorphous La₀.₇Al₀.₃O₁.₅", "formula": "Al12La28O60", "method": "Quenched from the melt with the learned potential PET-MAD, which also gave the vibrations, and relaxed with its cell in r²SCAN (our DFT code). The gap with vibrations is from one snapshot, so its difference from the gap at rest is noisy. A gap is at Γ. It passes over one filled level for every 20 anions, and up to as many empty ones that are spread over fewer than ten atoms. The optical permittivity is from r²SCAN in VASP.", "check_against_measurements": {"summary": "This method failed its check, against internal photoemission from one group on 12 channels and photoemission from seven groups on silicon. Between channels, a change in the insulator's conduction edge over the channel's valence edge was 0.68 eV off (root mean square), where 0.5 was allowed and predicting no change gives 0.70. A change of insulator was 0.69 eV off for electrons, against 0.64, and 0.87 for holes, against 0.92. Without silica, both were about twice as far off as predicting no change. Against internal photoemission, the conduction edges of insulators other than silica lay 0.5 eV too low on silicon, on average, and 0.5 eV too high on germanium. Barriers for holes were 0.7 eV too high on average, and Al₂O₃'s and HfO₂'s on silicon 0.9 to 2.3 eV too high. Nine of the alloy channels weren't compared, SiGe among them. The channel's gap, which the barrier for electrons subtracts, is unchecked, as are the density, the permittivity and the bonds.", "properties": {}}, "caveats": ["By our own rule, a cell is partly crystallised if its cations' strongest Bragg peak is over half a perfect crystal's. Glassy ones have 0.15 to 0.4 of it, and some lie between.", "The hybrid's gaps of these glasses can miss those of real films by about 2 eV either way. Silica's is 9.9 eV against a measured 8.9 (Afanas'ev and Stesmans, 2000)."], "quench_ps": 13.8, "partly_crystallised": false, "density_g_cm3": 5.345, "optical_permittivity_zz": 3.713, "gap_ev": {"r2scan": 3.955, "hse06": 4.94, "dielectric_dependent_pbe0": 5.85, "dielectric_dependent_pbe0_with_vibrations": 5.602}, "cations": {"Al": {"anions_around": 4.0, "median_bond_angstrom": 1.768}, "La": {"anions_around": 6.643, "median_bond_angstrom": 2.479}}, "largest_force_left_ev_angstrom": 0.051, "structure_from_learned_potential": {"lattice_angstrom": [[11.699, 0.0, 0.0], [0.0, 11.699, 0.0], [0.0, 0.0, 11.699]], "sites_fractional": [["La", 0.7987, 0.7193, 0.7221], ["La", 0.6057, 0.5736, 0.546], ["O", 0.9062, 0.8716, 0.1128], ["Al", 0.7017, 0.9962, 0.7803], ["Al", 0.7974, 0.96, 0.1617], ["O", 0.0989, 0.7827, 0.3357], ["La", 0.9258, 0.1165, 0.6708], ["Al", 0.4507, 0.1466, 0.8607], ["O", 0.0376, 0.9504, 0.7322], ["O", 0.565, 0.8709, 0.3693], ["La", 0.8544, 0.4988, 0.9557], ["O", 0.4971, 0.2803, 0.9094], ["La", 0.3408, 0.7303, 0.8214], ["Al", 0.8843, 0.219, 0.1342], ["O", 0.5461, 0.3504, 0.2286], ["O", 0.5369, 0.2445, 0.4312], ["O", 0.2071, 0.7005, 0.9755], ["La", 0.4105, 0.285, 0.0929], ["O", 0.8241, 0.0634, 0.8407], ["O", 0.4428, 0.4951, 0.4035], ["La", 0.4456, 0.8585, 0.5385], ["La", 0.8715, 0.4201, 0.3997], ["La", 0.6474, 0.1534, 0.274], ["O", 0.4586, 0.048, 0.5333], ["O", 0.777, 0.6497, 0.0721], ["O", 0.7981, 0.5179, 0.6058], ["O", 0.4332, 0.6536, 0.6508], ["O", 0.0016, 0.5755, 0.4094], ["La", 0.9558, 0.905, 0.9148], ["O", 0.3067, 0.4342, 0.1805], ["La", 0.2191, 0.0414, 0.787], ["O", 0.0263, 0.1959, 0.1708], ["Al", 0.5401, 0.3815, 0.3745], ["O", 0.0819, 0.1837, 0.7745], ["Al", 0.6259, 0.7918, 0.2588], ["La", 0.5543, 0.1964, 0.6254], ["La", 0.6228, 0.7363, 0.9783], ["La", 0.1009, 0.8652, 0.5668], ["O", 0.2797, 0.9091, 0.4353], ["La", 0.7058, 0.2145, 0.9469], ["O", 0.5824, 0.0779, 0.8262], ["O", 0.891, 0.4947, 0.2016], ["La", 0.6719, 0.5109, 0.1826], ["La", 0.7756, 0.8862, 0.4746], ["Al", 0.1054, 0.6207, 0.9022], ["La", 0.3207, 0.1182, 0.4114], ["O", 0.1448, 0.1631, 0.5036], ["O", 0.5716, 0.1432, 0.0985], ["O", 0.9781, 0.6865, 0.8493], ["O", 0.0442, 0.3247, 0.3692], ["O", 0.3013, 0.8556, 0.1906], ["O", 0.718, 0.0201, 0.632], ["O", 0.8872, 0.3064, 0.0148], ["O", 0.5471, 0.6862, 0.1822], ["O", 0.8065, 0.0956, 0.0954], ["O", 0.9339, 0.7537, 0.5812], ["O", 0.3557, 0.1278, 0.2129], ["La", 0.455, 0.9714, 0.105], ["Al", 0.8211, 0.384, 0.6801], ["O", 0.6581, 0.7579, 0.5842], ["O", 0.1842, 0.5638, 0.7817], ["La", 0.3427, 0.6692, 0.1186], ["O", 0.5012, 0.4156, 0.6382], ["O", 0.7539, 0.7322, 0.3161], ["O", 0.2882, 0.8756, 0.6921], ["O", 0.0633, 0.5025, 0.9875], ["La", 0.3208, 0.4999, 0.5967], ["La", 0.9882, 0.119, 0.3622], ["O", 0.3586, 0.084, 0.9606], ["O", 0.9368, 0.4266, 0.7718], ["O", 0.1378, 0.4004, 0.6064], ["O", 0.8683, 0.2912, 0.5695], ["O", 0.7998, 0.0047, 0.3075], ["O", 0.6593, 0.8929, 0.1442], ["O", 0.6693, 0.4586, 0.3902], ["O", 0.7148, 0.8581, 0.8383], ["O", 0.1975, 0.2838, 0.0226], ["O", 0.4561, 0.5963, 0.9483], ["Al", 0.2078, 0.8841, 0.3042], ["La", 0.0194, 0.5692, 0.6308], ["O", 0.3794, 0.1687, 0.7323], ["O", 0.6993, 0.5976, 0.8372], ["O", 0.7107, 0.32, 0.7599], ["O", 0.439, 0.8257, 0.9759], ["La", 0.0949, 0.3925, 0.1573], ["O", 0.1798, 0.6596, 0.5408], ["La", 0.5544, 0.4595, 0.839], ["Al", 0.3156, 0.464, 0.3256], ["La", 0.9182, 0.6955, 0.2189], ["Al", 0.1314, 0.649, 0.3985], ["O", 0.6713, 0.4182, 0.0083], ["O", 0.1238, 0.9776, 0.9542], ["O", 0.2721, 0.3538, 0.4199], ["O", 0.8153, 0.2573, 0.2653], ["Al", 0.1401, 0.3126, 0.4843], ["O", 0.9486, 0.9922, 0.5083], ["O", 0.1428, 0.0193, 0.2867], ["La", 0.1201, 0.3533, 0.8382], ["La", 0.1795, 0.0897, 0.0978], ["O", 0.2366, 0.5901, 0.3133]]}, "structure_after_r2scan": {"lattice_angstrom": [[11.527, 0.088, 0.041], [0.088, 11.749, 0.162], [0.041, 0.162, 11.87]], "sites_fractional": [["La", 0.7944, 0.725, 0.7231], ["La", 0.6085, 0.5736, 0.5427], ["O", 0.9073, 0.8701, 0.1111], ["Al", 0.7034, 0.9992, 0.784], ["Al", 0.7993, 0.9605, 0.1622], ["O", 0.0957, 0.7832, 0.3356], ["La", 0.9303, 0.1164, 0.6701], ["Al", 0.4502, 0.1528, 0.8625], ["O", 0.0422, 0.9497, 0.7324], ["O", 0.5606, 0.8714, 0.3662], ["La", 0.8528, 0.4984, 0.951], ["O", 0.4937, 0.285, 0.9089], ["La", 0.3428, 0.7265, 0.8201], ["Al", 0.8839, 0.2214, 0.1359], ["O", 0.5426, 0.3494, 0.2345], ["O", 0.5411, 0.2406, 0.4333], ["O", 0.2022, 0.701, 0.9681], ["La", 0.4121, 0.2886, 0.0931], ["O", 0.8274, 0.0641, 0.8408], ["O", 0.4387, 0.4942, 0.4033], ["La", 0.4477, 0.8572, 0.5387], ["La", 0.8727, 0.42, 0.4035], ["La", 0.6442, 0.153, 0.2734], ["O", 0.4534, 0.047, 0.5375], ["O", 0.7802, 0.6455, 0.0718], ["O", 0.797, 0.5187, 0.6084], ["O", 0.4353, 0.6462, 0.6564], ["O", 0.9947, 0.5786, 0.4166], ["La", 0.958, 0.9021, 0.914], ["O", 0.3109, 0.4444, 0.1755], ["La", 0.2236, 0.0389, 0.7877], ["O", 0.0278, 0.2008, 0.1734], ["Al", 0.5392, 0.3794, 0.3784], ["O", 0.0863, 0.185, 0.7737], ["Al", 0.6245, 0.7918, 0.2599], ["La", 0.5526, 0.1918, 0.6252], ["La", 0.624, 0.7356, 0.9816], ["La", 0.1047, 0.8659, 0.5675], ["O", 0.2795, 0.9046, 0.4328], ["La", 0.7083, 0.2149, 0.9472], ["O", 0.5835, 0.0824, 0.8294], ["O", 0.897, 0.4926, 0.2069], ["La", 0.6719, 0.5055, 0.1823], ["La", 0.7787, 0.8858, 0.4742], ["Al", 0.1047, 0.6172, 0.8977], ["La", 0.32, 0.1148, 0.4065], ["O", 0.1446, 0.1607, 0.5036], ["O", 0.5733, 0.1449, 0.0975], ["O", 0.975, 0.6833, 0.8446], ["O", 0.0436, 0.3237, 0.3695], ["O", 0.2982, 0.8557, 0.1887], ["O", 0.7174, 0.0193, 0.6367], ["O", 0.8863, 0.3077, 0.0154], ["O", 0.5472, 0.6871, 0.1842], ["O", 0.8111, 0.0972, 0.0976], ["O", 0.9321, 0.7582, 0.5828], ["O", 0.3575, 0.1268, 0.2103], ["La", 0.4553, 0.9709, 0.1024], ["Al", 0.8222, 0.385, 0.6833], ["O", 0.6543, 0.7594, 0.5819], ["O", 0.1853, 0.5591, 0.7804], ["La", 0.341, 0.6717, 0.1138], ["O", 0.5064, 0.4133, 0.6335], ["O", 0.7547, 0.7328, 0.3177], ["O", 0.2894, 0.8729, 0.6904], ["O", 0.0625, 0.5011, 0.9858], ["La", 0.3216, 0.4993, 0.5919], ["La", 0.9873, 0.1203, 0.3614], ["O", 0.3583, 0.0854, 0.9599], ["O", 0.9403, 0.426, 0.7704], ["O", 0.1398, 0.4012, 0.5959], ["O", 0.8637, 0.2915, 0.5753], ["O", 0.8016, 0.0015, 0.3061], ["O", 0.6598, 0.8937, 0.1452], ["O", 0.6681, 0.4577, 0.3901], ["O", 0.7177, 0.8608, 0.843], ["O", 0.2009, 0.2858, 0.025], ["O", 0.4557, 0.5973, 0.9492], ["Al", 0.2067, 0.8827, 0.3039], ["La", 0.0186, 0.5693, 0.6311], ["O", 0.3786, 0.1745, 0.7356], ["O", 0.6976, 0.6012, 0.8392], ["O", 0.7139, 0.3282, 0.771], ["O", 0.4372, 0.8253, 0.9765], ["La", 0.0951, 0.3953, 0.1581], ["O", 0.1805, 0.6599, 0.5382], ["La", 0.5531, 0.4629, 0.8358], ["Al", 0.3148, 0.4624, 0.3212], ["La", 0.9185, 0.6938, 0.2182], ["Al", 0.1263, 0.6493, 0.4002], ["O", 0.6655, 0.4191, 0.0115], ["O", 0.1218, 0.9827, 0.9542], ["O", 0.2754, 0.3431, 0.4081], ["O", 0.8121, 0.2577, 0.2646], ["Al", 0.1435, 0.31, 0.4806], ["O", 0.9477, 0.995, 0.5095], ["O", 0.1422, 0.0195, 0.287], ["La", 0.1234, 0.3496, 0.8419], ["La", 0.1774, 0.0898, 0.097], ["O", 0.2237, 0.582, 0.3126]]}, "run_times": ["r²SCAN and HSE06 on the channel's crystal in our DFT code (8 atoms): 40 s on 16 vCPUs (AMD EPYC).", "melt, quench and vibrations of the glass with PET-MAD, 6 runs (100 atoms): 1,392 to 1,941 s each on 4 vCPUs (AMD EPYC).", "r²SCAN relaxation of the glass in our DFT code, 6 runs (100 atoms): 110 to 1,092 s each on 16 vCPUs (AMD EPYC, Intel Xeon).", "levels of the glass in our DFT code, once with HSE06 and twice with dielectric-dependent PBE0, 6 runs (100 atoms): 223 to 820 s each on 16 vCPUs (AMD EPYC, Intel Xeon).", "melt and quench of the insulator on the channel with PET-MAD, 10 runs (219 atoms): 545 to 1,950 s each on 16 vCPUs (AMD EPYC, Intel Xeon).", "r²SCAN relaxation of the stack in our DFT code, 10 runs (219 atoms): 144 to 429 s each on 16 vCPUs (AMD EPYC, Intel Xeon)."]}